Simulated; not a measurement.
{"formula": "Zr2Ti2Co", "space_group": "C2/m", "property": "Bader charges", "method": {"name": "r²SCAN, with Bader's analysis of the density", "program": "our DFT code", "known_error": "In our tests on over 100 crystals, our DFT code's and VASP's mean charges of an element differed by 0.01 e in the median, and by about 0.3 e at most, in perchlorates, where our DFT code's match a calculation with all the electrons."}, "notes": ["Sites are numbered by element in the order of the structure's list, and are given only where an element's atoms differ by 0.05 e or more.", "A Bader charge is not an oxidation state: in a salt it's usually smaller, and in an alloy it also counts how the atoms share the space.", "Our own script averages the atoms' charges, and gives any maximum of the density on a bond between two like atoms of a non-metal or metalloid to those atoms.", "Electrons between the atoms, as in an electride, count as an atom's unless the density has a maximum there.", "The remaining notes are on the crystal's structure and ground state.", "r²SCAN puts the magnetic metals Cr, Fe and Co too low in energy beside many of their compounds, so one that has been made can seem unstable, most of all where that element is among its competing phases."], "structure": {"cell": {"a": 10.534, "b": 3.128, "c": 11.925, "beta": 111.53}, "sites": [["Zr", "4i", 0.002, 0, 0.183], ["Zr", "4i", 0.2161, 0, 0.6467], ["Ti", "4i", 0.3385, 0, 0.9511], ["Ti", "4i", 0.4575, 0, 0.5897], ["Co", "4i", 0.3004, 0, 0.1811]], "relaxed_in": "r²SCAN", "starting_structure": "a calculated one from the Alexandria database"}, "values": {"mean_charges_e": {"Zr": 0.68, "Ti": 0.32, "Co": -1.99}, "charges_of_unlike_sites_e": {"Ti1": 0.79, "Ti2": -0.16}, "mean_basin_volumes_Å3": {"Zr": 19.0, "Ti": 16.6, "Co": 20.1}}, "ground_state": {"method": "r²SCAN", "program": "our DFT code", "energy_above_hull_meV_per_atom": 103, "magnetic_order": "none"}, "run_times": {"this_property": ["Our DFT code, r²SCAN single point with Bader charges (10 atoms, 480 k-points): 26 s on 16 vCPUs (AMD EPYC)."]}}